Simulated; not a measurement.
{"formula": "GaF3", "space_group": "R-3c", "property": "electric field gradients and quadrupole couplings", "method": {"name": "r²SCAN", "program": "dft", "known_error": "In our tests on 74 crystals, 83 quadrupole couplings of various elements lay typically 10% from the measured ones, and within 25% four times in five, though small ones can be far off."}, "notes": ["The gradients are for atoms at rest. Vzz is the tensor's principal value of largest size. A coupling is the size of eQVzz/h, for the isotope's tabulated quadrupole moment Q (Stone, IAEA, INDC(NDS)-0833, 2021).", "The remaining notes are on the crystal's structure and ground state.", "The gap of a halide in r²SCAN is typically 25 to 35% too narrow, by our tests."], "structure": {"cell": {"a": 4.937, "c": 13.103}, "sites": [["Ga", "6b", 0, 0, 0], ["F", "18e", 0.3807, 0, 0.25]], "relaxed_in": "r²SCAN", "starting_structure": "a measured one from the Crystallography Open Database"}, "values": {"sites": {"Ga": {"Vzz_1e21_V_per_m2": -0.45, "asymmetry": 0.0, "Vzz_axis": "along c", "isotope": "69Ga", "quadrupole_coupling_size_MHz": 1.84, "highest_NQR_line_MHz": 0.921}, "F": {"Vzz_1e21_V_per_m2": 14.6, "asymmetry": 0.24}}}, "ground_state": {"method": "r²SCAN", "program": "dft", "energy_above_hull_meV_per_atom": 0, "magnetic_order": "none"}, "notes_on_the_results": {"notes": ["By Löwdin's projections, Ga's p orbital along the axis of Vzz holds 0.35 electrons, and the two across it 0.35 each on average. These counts move charge from anions to cations, so they compare only between sites with like neighbours, and to about 0.03 electron. So small an imbalance says little about the gradient."]}, "run_times": {"this_property": ["r²SCAN single point with electric field gradients (8 atoms, 432 k-points): 6 s on 4 vCPUs (Intel Xeon).", "r²SCAN single point (8 atoms, 432 k-points): 7 s on 4 vCPUs (AMD EPYC).", "Together these used 52 vCPU-seconds."]}}